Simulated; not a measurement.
{"title": "HF splitting its H–F bond over ZnF₂ and O, with a second HF as the proton's relay, on fluorinated wurtzite ZnO(10-10), with 11.9 F per nm²", "sort": "a cation's further halogenation", "process": "chemical etching, by neutral molecules or atoms in a vacuum, with no ions, light or solvent", "equation": "*ZnF₂ + *O + HF(g) + HF(g) → *ZnF₂–F + *O–H + HF(g)", "notation": "A star marks an atom that is bound to the rest of the solid, a dot a dangling bond, and (g) one molecule or atom in the gas. A cation is written with every halogen that touches it, shared ones included, and without its other anions, so that isn't its valence.", "surface": "fluorinated wurtzite ZnO(10-10), with 11.9 F per nm².", "molecules": ["HF, hydrogen fluoride"], "series": [{"series": "A molecule parts over two of the surface's atoms (the etchant: HF; the surface: fluorinated wurtzite ZnO(10-10), with 11.9 F per nm²; the site: 1; the cation's halogens: F₂; the atoms to which its halves are drawn: Zn and O)", "what_changes": "the proton's relay", "here": "HF"}, {"series": "A molecule parts over two of the surface's atoms (the etchant: HF; the proton's relay: HF; the cation's halogens: F₂; the atoms to which its halves are drawn: a cation and O)", "what_changes": "the surface and its site", "here": "fluorinated wurtzite ZnO(10-10), with 11.9 F per nm²; site 1, Zn and O"}], "method": {"slab": "The slab was cut from the bulk crystal, with 4 bilayers, of which the lowest 2 are held. Some of the top layer's O were each exchanged for two F, at places that were sought with the learned potential PET-MAD and ranked in r²SCAN+rVV10. That layer is an oxyfluoride, with about a quarter of the F below the surface. Its back has the same ending, which is held too. For this record DFT relaxed all but the 72 held atoms of the slab's 144 (Zn₆₄O₄₈F₃₂), in a periodic cell of 12.90 by 10.39 Å at 90° (1.34 nm²) that is 30 Å high. The cell's sides and the held atoms' places were set beforehand, with our DFT code, another plane-wave PAW code.", "dft": "Plane-wave PAW DFT in VASP 6.6.1, with a cutoff of 500 eV, the Γ point alone, Gaussian smearing of 0.01 eV and a dipole correction. Each gas is one molecule in a box, at the same cutoff. The PAW datasets are VASP's F_GW_new, H_GW, O_GW_new and Zn_GW, whose projectors are applied in real space on slabs. Structures were converged on r²SCAN+rVV10's own forces, to 0.03 eV/Å unless a doubt says otherwise, by our optimiser, in which a learned potential only chooses the next point. Each energy is then a single point from a fresh start, with its total moment held at a whole number. Where a closed shell on a slab had orbitals that polarise easily, or a narrow gap, a start with opposed moments was tried too, and a triplet if that won, if the gap was narrow or, in r²SCAN+rVV10, if one atom had filled and empty levels close together. A molecule with a small gap was tried at other total moments. Other methods began from r²SCAN+rVV10's moments, and on a slab kept an open shell's total. The lowest state is given, and that search can miss a lower one. The values in HSE06-D3(BJ), rev-vdW-DF2 and RPBE are such single points on r²SCAN+rVV10's structures, and not those methods' own minima or saddles. RPBE has no dispersion term, so can put a state that dispersion binds, as it does a large adsorbed molecule, far too high. Short launches in RPBE start each run, seed its spins, and print the charges of r²SCAN+rVV10's orbitals, which they then hold still. Their energies and forces, of which VASP can warn, aren't used. HSE06's exact exchange is on VASP's coarser grid (PRECFOCK = Fast), which by an estimate puts about 1% of such cases off by 0.02 to 0.05 eV, or over 10% of a small value.", "search": "Paths were searched with the potential PET-MAD (PET-MAD-S 1.6, learned from r²SCAN without spin), with D3(BJ) added. From 3 choices of reacting atoms it relaxed 179 poses with the bonds half made, tried to climb from 27 of them to saddles, and drove the bonds from 16 other starts, and found 6 paths, repeats included. The choices were of these sorts: over two bonded atoms; over two atoms that aren't bonded. 6 of the lowest paths were then tried in DFT. The record gives one that runs downhill from the gas if there is one, and otherwise the lowest, preferring those without side reactions. Each saddle has a negative curvature in DFT, and was followed down on both sides. A lower path, or another reaction altogether, may exist. Any barrier between the gas and the path's start wasn't searched for in DFT. Beside those counts, a second search from 40 new starts, with another learned potential, offered DFT two further paths. The path that is given came from it. The lowest product was also sought by a second search, from new starts.", "zero_point_terms": "They are harmonic, from the vibrations of 13 atoms at and around the reacting bonds, with all the others held. DFT's are from central differences of 0.03 Å, which soften the turning of an X–H, so that a free H₂'s or HF's reads up to about 200i cm⁻¹. "}, "known_errors": ["This sort of step hasn't been checked against measurements. Where 17 saddles from the same search were set against experiments, mostly for small molecules on silicon and metals, r²SCAN+rVV10's energy from the gas was off by 0.38 eV on average (70% of their mean size), and too low in 16. These checks, and any counts of repeated searches, are from calculations in our DFT code, another code. The quickest 26 of 28 steps that were searched afresh in both codes had the same sort of outcome, though in one a search found only a part of the path. Their r²SCAN+rVV10 barriers and other energies differed by a mean 0.018 eV (under 2%), and by at most 0.05 eV but for two reaction energies (0.13 and 0.28 eV), whose searches probably found different products. The other 2 weren't compared.", "In a random 44 steps with a whole barrier, a harder search from another seed moved that by a mean 0.04 eV (3%), and lowered no highest saddle by over 0.05 eV, but in two it found only a barrier 0.3 or 0.5 eV (5 or 48%) higher. Of eight with a partial or stray path, it lowered one by 1.05 eV (75% of those barriers' mean). Of 11 with no barrier, it gave a saddle in one. ", "Energies are electronic ones, extrapolated to no smearing, with no zero-point, thermal or entropy terms and no spin–orbit coupling. They hold for this slab and coverage, and the slab's size wasn't varied for this case."], "doubts": ["Some of these results are doubtful; see the notes after them."], "reacting_bonds": {"mechanism_searched": "The molecule's F goes to Zn. Its H goes to O. The proton goes by way of a second HF, which takes it and gives up one of its own.", "site_and_mechanism": "over two atoms that aren't bonded", "bonds_to_form": ["Zn133–F145", "F147–H146", "O127–H148"], "bonds_to_break": ["F145–H146", "F147–H148"]}, "outcome": "Two saddles were found on the path. The step's largest rise is from intermediate 1 to the products apart.", "values": [{"quantity": "barrier, for a later part of the step", "definition": "The energy of saddle 2 less that of intermediate 1. It's the path's largest rise from a minimum to a later saddle. Each method takes its own largest such value, among the sound states that it calculated, so in RPBE it's from the adsorbed complex to saddle 1.", "eV": {"r²SCAN+rVV10": 0.42, "HSE06-D3(BJ)": 0.32, "rev-vdW-DF2": 0.32, "RPBE": 0.35}, "agreement": "The slab's 3 methods with dispersion span 0.10 eV, or 24% of r²SCAN+rVV10's value.", "zero_point_term_to_add_eV": {"r²SCAN+rVV10": -0.02}}, {"quantity": "saddle's energy from the gas, for a later part of the step", "definition": "The energy of saddle 1 less that of the reactants apart. It's negative where the saddle lies below the gas's level.", "eV": {"r²SCAN+rVV10": -1.27, "HSE06-D3(BJ)": -1.0, "rev-vdW-DF2": -0.97, "RPBE": -0.39}, "agreement": "The slab's 3 methods with dispersion agree on the sign, and span 0.30 eV, or 24% of r²SCAN+rVV10's value. RPBE, without dispersion, has the same sign as r²SCAN+rVV10.", "zero_point_term_to_add_eV": {"r²SCAN+rVV10": 0.14}}, {"quantity": "reverse barrier, for a part of the step", "definition": "The energy of saddle 1 less that of intermediate 1. It's the largest such rise on the way back from the path's end.", "eV": {"r²SCAN+rVV10": 0.51, "HSE06-D3(BJ)": 0.43, "rev-vdW-DF2": 0.42, "RPBE": 0.25}, "agreement": "The slab's 3 methods with dispersion span 0.09 eV, or 18% of r²SCAN+rVV10's value.", "zero_point_term_to_add_eV": {"r²SCAN+rVV10": -0.02}}, {"quantity": "largest rise", "definition": "Each method's own largest rise from one state to a later one, between the reactants and the products, among the states that it calculated. In r²SCAN+rVV10 it's from intermediate 1 to the products apart. In r²SCAN+rVV10 its surface after the step lies 0.95 eV above the lowest product found, so a better way to the gas may need up to that much less.", "eV": {"r²SCAN+rVV10": 1.54, "HSE06-D3(BJ)": 1.25, "rev-vdW-DF2": 1.26, "RPBE": 0.73}, "agreement": "The slab's 3 methods with dispersion span 0.29 eV, or 19% of r²SCAN+rVV10's value.", "zero_point_term_to_add_eV": {"r²SCAN+rVV10": -0.07}}, {"quantity": "adsorption energy", "definition": "The energy of the adsorbed complex less that of the reactants apart. It's negative where the gas binds, before it reacts. Only places near the reacting sites were searched.", "eV": {"r²SCAN+rVV10": -1.38, "HSE06-D3(BJ)": -1.21, "rev-vdW-DF2": -1.23, "RPBE": -0.73}, "agreement": "The slab's 3 methods with dispersion agree on the sign, and span 0.17 eV, or 12% of r²SCAN+rVV10's value. RPBE, without dispersion, has the same sign as r²SCAN+rVV10.", "zero_point_term_to_add_eV": {"r²SCAN+rVV10": 0.11}}, {"quantity": "reaction energy", "definition": "The energy of the products apart less that of the reactants apart. It's negative where the step releases energy. The surface after was relaxed from this path's end, and may not be in its lowest form.", "eV": {"r²SCAN+rVV10": -0.24, "HSE06-D3(BJ)": -0.18, "rev-vdW-DF2": -0.13, "RPBE": 0.0}, "agreement": "The slab's 3 methods with dispersion agree on the sign, and span 0.11 eV, or 46% of r²SCAN+rVV10's value.", "zero_point_term_to_add_eV": {"r²SCAN+rVV10": 0.09}}, {"quantity": "reaction energy to the lowest product found"}, {"quantity": "reaction energy before anything leaves", "definition": "The energy of the path's end less that of the reactants apart.", "eV": {"r²SCAN+rVV10": -1.4, "HSE06-D3(BJ)": -1.18, "rev-vdW-DF2": -1.13, "RPBE": -0.51}, "agreement": "The slab's 3 methods with dispersion agree on the sign, and span 0.27 eV, or 19% of r²SCAN+rVV10's value. RPBE, without dispersion, has the same sign as r²SCAN+rVV10.", "zero_point_term_to_add_eV": {"r²SCAN+rVV10": 0.16}}, {"quantity": "desorption energy of what leaves", "definition": "The energy of the products apart less that of the path's end. It includes the surface's relaxation afterwards, and no barrier to it was searched for. In r²SCAN+rVV10 its surface after the step lies 0.95 eV above the lowest product found, so a better way to the gas may need up to that much less.", "eV": {"r²SCAN+rVV10": 1.16, "HSE06-D3(BJ)": 0.99, "rev-vdW-DF2": 1.0, "RPBE": 0.51}, "agreement": "The slab's 3 methods with dispersion agree on the sign, and span 0.17 eV, or 15% of r²SCAN+rVV10's value. RPBE, without dispersion, has the same sign as r²SCAN+rVV10.", "zero_point_term_to_add_eV": {"r²SCAN+rVV10": -0.07}}], "notes": ["No rate is given, since the barrier or the vibrations that were calculated don't support one."], "states": {"about": "All of these are r²SCAN+rVV10's, unless a key names another method. An atom's number is its place in the cell, and a bonded neighbour is any atom within about 1.3 times the sum of the covalent radii, which at a saddle can be a mere contact. Energies count from the surface before the step, with any arriving gas far away. An imaginary wavenumber is from DFT's curvature along a direction that the optimiser's model gave, so its size is roughly a lower limit. Stiff vibrations are the harmonic ones above 1300 cm⁻¹, of the atoms around the reacting bonds alone. A slab's gap and edges are those of the whole thin slab at its k-points, surface states and underside included, so they aren't the material's own. Where a molecule has no bound empty level, its LUMO is a state of its box. The dipole is the whole cell's, and is positive where its positive end is on top. Bader's charges are from VASP's smooth valence density, in basins that critic2 found, and in tests lay up to 0.23 e from those of our DFT code (about 6% of Si's, and 10% of H's). ", "in_order": [{"state": "the surface before the step", "is": "a minimum", "bonded_neighbours_Å": {"O127": "Zn111 1.84, Zn113 1.88, Zn136 1.91", "Zn133": "O125 1.91, O117 2.09, F144 1.94, F138 1.95"}, "bader_charges_e": {"O127": -1.21, "Zn133": 1.39}, "gap_eV": {"r²SCAN+rVV10": 1.75, "HSE06-D3(BJ)": 3.02}, "band_edges_from_the_vacuum_eV": {"r²SCAN+rVV10": {"highest_filled": -7.96, "lowest_empty": -6.22}, "HSE06-D3(BJ)": {"highest_filled": -8.92, "lowest_empty": -5.9}}, "dipole_e_Å": -0.08}, {"state": "the first arriving gas", "is": "a molecule of HF", "lengths_Å": {"F145–H146": 0.92}, "stiff_vibrations_per_cm": [4055], "bonded_neighbours_Å": {"F145": "H146 0.92", "H146": "F145 0.92"}, "bader_charges_e": {"F145": -0.77, "H146": 0.77}, "homo_lumo_gap_eV": {"r²SCAN+rVV10": 9.72, "HSE06-D3(BJ)": 10.73}}, {"state": "the second arriving gas", "is": "a molecule of HF", "lengths_Å": {"F147–H148": 0.92}, "stiff_vibrations_per_cm": [4055], "bonded_neighbours_Å": {"F147": "H148 0.92", "H148": "F147 0.92"}, "bader_charges_e": {"F147": -0.77, "H148": 0.77}, "homo_lumo_gap_eV": {"r²SCAN+rVV10": 9.72, "HSE06-D3(BJ)": 10.73}}, {"state": "the adsorbed complex", "is": "a minimum off the path, the lowest that was found with the gas whole, which may lie at another site", "energy_eV": -1.38, "lengths_Å": {"F147–H146": 4.14, "F145–H146": 1.11, "F147–H148": 1.03, "F145–Zn136": 1.91, "F147–Zn136": 1.98}, "stiff_vibrations_per_cm": [1663, 2255], "bonded_neighbours_Å": {"Zn136": "F143 1.89, F145 1.91, F147 1.98, O127 1.92", "F145": "H146 1.11, Zn136 1.91", "H146": "F145 1.11, F137 1.16", "F147": "H148 1.03, Zn136 1.98", "H148": "F147 1.03"}, "bader_charges_e": {"Zn136": 1.43, "F145": -0.75, "H146": 0.75, "F147": -0.77, "H148": 0.77, "sum over the atoms from the gas": 0.01}, "gap_eV": {"r²SCAN+rVV10": 1.7, "HSE06-D3(BJ)": 2.98}, "dipole_e_Å": 0.04, "other_bonds_since_the_reactants": "O127–Zn133, Zn136–F145, Zn136–F147 and F137–H146 formed, and F107–Zn131, O120–Zn136 and Zn136–F137 parted"}, {"state": "the path's start", "is": "a minimum", "energy_eV": -1.36, "lengths_Å": {"Zn133–F145": 2.22, "F147–H146": 1.7, "O127–H148": 1.04, "F145–H146": 0.95, "F147–H148": 1.41}, "other_bonds_since_the_reactants": "F108–Zn135 and Zn133–F147 formed, and F108–Zn132 and O117–Zn133 parted"}, {"state": "saddle 1", "is": "a saddle", "energy_eV": -1.27, "lengths_Å": {"Zn133–F145": 2.02, "F147–H146": 1.3, "O127–H148": 1.01, "F145–H146": 1.04, "F147–H148": 1.56}, "angles_deg": {"H146–F145–Zn133": 82, "F145–H146–F147": 155, "H148–F147–H146": 138, "F147–H148–O127": 151}, "stiff_vibrations_per_cm": [2125, 3002], "bonded_neighbours_Å": {"O127": "H148 1.01, Zn111 1.92, Zn113 1.98, Zn136 2.22", "Zn133": "F144 1.92, F138 1.95, F145 2.02, O125 1.98", "F145": "H146 1.04, Zn133 2.02", "H146": "F145 1.04", "F147": "none", "H148": "O127 1.01"}, "bader_charges_e": {"O127": -1.29, "Zn133": 1.45, "F145": -0.76, "H146": 0.75, "F147": -0.8, "H148": 0.7}, "gap_eV": {"r²SCAN+rVV10": 1.68, "HSE06-D3(BJ)": 2.95}, "dipole_e_Å": -0.17, "other_bonds_since_the_reactants": "F108–Zn132 and O117–Zn133 parted"}, {"state": "intermediate 1", "is": "a minimum", "energy_eV": -1.78, "lengths_Å": {"Zn133–F145": 2.0, "F147–H146": 1.05, "O127–H148": 0.98, "F145–H146": 1.26, "F147–H148": 2.64}, "stiff_vibrations_per_cm": [1980, 3527], "bonded_neighbours_Å": {"O127": "H148 0.98, Zn111 1.94, Zn113 2.02, Zn136 2.25", "Zn133": "F144 1.92, F138 1.94, F145 2.00, O125 1.96", "F145": "H146 1.26, Zn133 2.00", "H146": "F147 1.05, F145 1.26", "F147": "H146 1.05, Zn132 2.16", "H148": "O127 0.98"}, "bader_charges_e": {"O127": -1.27, "Zn133": 1.43, "F145": -0.77, "H146": 0.75, "F147": -0.79, "H148": 0.67}, "gap_eV": {"r²SCAN+rVV10": 1.68, "HSE06-D3(BJ)": 2.95}, "dipole_e_Å": -0.07, "other_bonds_since_the_reactants": "Zn132–F147 formed, and F108–Zn132 and O117–Zn133 parted"}, {"state": "saddle 2", "is": "a saddle", "energy_eV": -1.36, "lengths_Å": {"Zn133–F145": 1.89, "F147–H146": 1.07, "O127–H148": 0.99, "F145–H146": 1.24, "F147–H148": 1.69}, "angles_deg": {"H146–F145–Zn133": 101, "F145–H146–F147": 171, "H148–F147–H146": 123, "F147–H148–O127": 145}, "stiff_vibrations_per_cm": [1786, 3302], "bonded_neighbours_Å": {"O127": "H148 0.99, Zn111 1.92, Zn113 1.99, Zn136 2.22", "Zn133": "F145 1.89, F144 1.94, F138 1.99, O125 1.95", "F145": "H146 1.24, Zn133 1.89", "H146": "F147 1.07, F145 1.24", "F147": "H146 1.07", "H148": "O127 0.99"}, "bader_charges_e": {"O127": -1.27, "Zn133": 1.44, "F145": -0.73, "H146": 0.75, "F147": -0.81, "H148": 0.69}, "gap_eV": {"r²SCAN+rVV10": 1.67, "HSE06-D3(BJ)": 2.95}, "dipole_e_Å": -0.14, "other_bonds_since_the_reactants": "O125–Zn136 formed, and F108–Zn132 and O117–Zn133 parted"}, {"state": "the path's end", "is": "a minimum", "energy_eV": -1.4, "lengths_Å": {"Zn133–F145": 1.85, "F147–H146": 1.03, "O127–H148": 1.0, "F145–H146": 1.31, "F147–H148": 1.57}, "stiff_vibrations_per_cm": [2213, 3172], "bonded_neighbours_Å": {"O127": "H148 1.00, Zn111 1.91, Zn113 1.98, Zn136 2.20", "Zn133": "F145 1.85, F144 1.92, F138 2.09, O125 1.92", "F145": "Zn133 1.85", "H146": "F147 1.03", "F147": "H146 1.03", "H148": "O127 1.00"}, "bader_charges_e": {"O127": -1.28, "Zn133": 1.42, "F145": -0.73, "H146": 0.77, "F147": -0.81, "H148": 0.71}, "gap_eV": {"r²SCAN+rVV10": 1.65, "HSE06-D3(BJ)": 2.92}, "dipole_e_Å": -0.2, "other_bonds_since_the_reactants": "Zn110–F138 and O125–Zn136 formed, and O117–Zn133 parted"}, {"state": "the surface after the step", "is": "a minimum", "lengths_Å": {"Zn133–F145": 1.77, "O127–H148": 0.97}, "stiff_vibrations_per_cm": [3726], "bonded_neighbours_Å": {"O127": "H148 0.97, Zn111 1.93, Zn113 1.98", "Zn133": "F145 1.77, F144 1.94, F138 2.10, O125 1.98", "F145": "Zn133 1.77", "H148": "O127 0.97"}, "bader_charges_e": {"O127": -1.27, "Zn133": 1.41, "F145": -0.72, "H148": 0.67}, "gap_eV": {"r²SCAN+rVV10": 1.49, "HSE06-D3(BJ)": 2.89}, "band_edges_from_the_vacuum_eV": {"r²SCAN+rVV10": {"highest_filled": -8.22, "lowest_empty": -6.72}, "HSE06-D3(BJ)": {"highest_filled": -9.3, "lowest_empty": -6.41}}, "dipole_e_Å": -0.45, "other_bonds_since_the_reactants": "F108–Zn135 and O125–Zn136 formed, and F108–Zn132, O117–Zn133 and O127–Zn136 parted"}, {"state": "the leaving gas", "is": "a molecule of HF", "lengths_Å": {"F147–H146": 0.92}, "stiff_vibrations_per_cm": [4058], "bonded_neighbours_Å": {"H146": "F147 0.92", "F147": "H146 0.92"}, "bader_charges_e": {"H146": 0.76, "F147": -0.76}, "homo_lumo_gap_eV": {"r²SCAN+rVV10": 9.72, "HSE06-D3(BJ)": 10.73}}]}, "structures": {"about": "Positions in Å of the reacting groups and the atoms that hold them, with the vacuum along +z. The minima and saddles are r²SCAN+rVV10's. The slab is periodic in its plane, so two bonded atoms may be printed a cell apart.", "the path's start": "Zn111 9.82 10.25 16.09; Zn113 12.93 10.46 16.17; O125 11.24 14.96 17.24; O127 11.36 9.70 17.10; Zn133 11.30 13.47 18.45; Zn136 11.58 7.73 17.63; F138 9.38 13.01 18.51; F144 13.20 13.77 18.89; F145 11.19 12.94 20.60; H146 11.45 12.09 20.25; F147 11.70 11.50 18.67; H148 11.41 10.36 17.90", "saddle 1": "Zn111 9.84 10.16 16.12; Zn113 12.86 10.41 16.23; O125 11.28 15.43 17.36; O127 11.34 9.51 17.12; Zn133 11.33 13.86 18.57; Zn136 11.50 7.36 17.63; F138 9.48 13.31 18.30; F144 13.24 13.85 18.77; F145 11.19 12.89 20.34; H146 11.41 12.06 19.74; F147 11.68 11.46 18.62; H148 11.36 10.10 17.94", "saddle 2": "Zn111 9.82 10.11 16.11; Zn113 12.87 10.41 16.25; O125 11.28 15.56 17.38; O127 11.34 9.48 17.12; Zn133 11.34 14.10 18.67; Zn136 11.48 7.32 17.62; F138 9.58 13.41 18.05; F144 13.28 13.99 18.69; F145 11.27 12.80 20.02; H146 11.84 11.85 19.46; F147 12.30 11.11 18.84; H148 11.42 9.95 17.98", "the path's end": "Zn111 9.81 10.00 16.08; Zn113 12.87 10.40 16.23; O125 11.37 15.70 17.39; O127 11.34 9.52 17.13; Zn133 11.40 14.23 18.64; Zn136 11.52 7.39 17.64; F138 9.79 13.56 17.49; F144 13.25 13.71 18.79; F145 10.75 13.13 19.98; H146 11.10 11.92 19.59; F147 11.41 11.04 19.18; H148 11.27 10.02 17.99"}, "notes_on_the_results": {"doubts": ["At the path's start F147–H148 parted already. No saddle was located for that, and one may lie higher.", "By the adsorbed complex, F107–Zn131 parted too. The equation doesn't show that, and the energies include it.", "By the path's start, F108–Zn135 formed too. The equation doesn't show that, and the energies include it.", "At saddle 2 none of the step's own bonds is clearly forming or breaking: each is either well beyond a bond's length or little changed by the unstable mode, in which F138 moves most. So it's either a very loose saddle or that of another motion on the way, such as a group's turning. Values that rest on it are this path's, and a better path may lie lower."]}, "run_times": ["search for the step's paths with the learned potential PET-MAD and D3(BJ) (148 atoms): 6,325 s on 16 vCPUs (AMD EPYC).", "starts for a second search with the learned potential PET-MAD and D3(BJ) (148 atoms): 510 s on 8 vCPUs (AMD EPYC).", "searches for saddles and their ends with a learned potential, and not DFT (148 atoms): 285 s on one shared H100.", "single points on a second search's paths with the learned potential PET-MAD and D3(BJ) (148 atoms): 354 s on 4 vCPUs (AMD EPYC).", "r²SCAN+rVV10 relaxation in VASP, with the learned potential PET-MAD choosing the steps, 8 runs (144 to 148 atoms): 1,340 to 6,702 s each on 32 vCPUs (AMD EPYC, Intel Xeon).", "r²SCAN+rVV10 single point in VASP, after a rough start in RPBE, 13 runs (144 to 148 atoms): 791 to 1,597 s each on 32 vCPUs (AMD EPYC, Intel Xeon).", "r²SCAN+rVV10 relaxation of a molecule in VASP, with the learned potential PET-MAD choosing the steps, 2 runs (2 atoms): 58 to 112 s each on 8 vCPUs (AMD EPYC).", "r²SCAN+rVV10 single point of a molecule in VASP, after a rough start in RPBE, 2 runs (2 atoms): 81 to 94 s each on 8 vCPUs (AMD EPYC).", "r²SCAN+rVV10 search for saddles and their ends in VASP, with the learned potential PET-MAD choosing the steps (148 atoms): 48,240 s on 32 vCPUs (AMD EPYC).", "search for the lowest product with the learned potential PET-MAD and D3(BJ), 2 runs (146 to 148 atoms): 344 to 443 s each on 16 vCPUs (AMD EPYC).", "first guesses at the step's saddles with the learned potential PET-MAD and D3(BJ) (146 atoms): 307 s on 16 vCPUs (AMD EPYC).", "relaxations with a learned potential, and not DFT (146 atoms): 21 s on one shared H100.", "checks of the proposed structures with the learned potential PET-MAD and D3(BJ) (146 atoms): 29 s on 8 vCPUs (AMD EPYC).", "rev-vdW-DF2 single point in VASP, after a rough start in RPBE, 8 runs (144 to 148 atoms): 912 to 1,356 s each on 16 vCPUs (AMD EPYC, Intel Xeon).", "RPBE single point in VASP, after a rough start in RPBE, 8 runs (144 to 148 atoms): 789 to 1,184 s each on 16 vCPUs (AMD EPYC, Intel Xeon).", "HSE06-D3(BJ) single point in VASP, after a rough start in RPBE, 8 runs (144 to 148 atoms): 1,373 to 2,091 s each on 32 vCPUs (AMD EPYC, Intel Xeon).", "rev-vdW-DF2 single point of a molecule in VASP, after a rough start in RPBE, 2 runs (2 atoms): 34 s each on 8 vCPUs (AMD EPYC, Intel Xeon).", "RPBE single point of a molecule in VASP, after a rough start in RPBE, 2 runs (2 atoms): 17 to 20 s each on 8 vCPUs (AMD EPYC, Intel Xeon).", "HSE06-D3(BJ) single point of a molecule in VASP, after a rough start in RPBE, 2 runs (2 atoms): 24 to 30 s each on 8 vCPUs (AMD EPYC, Intel Xeon).", "r²SCAN+rVV10 force constants by finite differences in VASP, 7 runs (144 to 148 atoms): 14,134 to 33,854 s each on 32 vCPUs (AMD EPYC, Intel Xeon).", "r²SCAN+rVV10 force constants by finite differences in VASP, 2 runs (2 atoms): 263 to 275 s each on 8 vCPUs (AMD EPYC, Intel Xeon)."]}